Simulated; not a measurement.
{"property": "how strain changes a point defect's energies", "host": "B2 RuAl", "formula": "RuAl", "defect": "Zn on a site of Ru", "symbol": "Zn_Ru", "method": "Plane-wave PAW DFT, in a supercell of 128 sites with 6×6×6 k-points, Methfessel–Paxton smearing of 0.2 eV and the defect's own symmetry, at 0 K and without vibrations, dispersion or spin–orbit coupling. It started on that site and was rattled and relaxed, and no other site was searched. PBEsol relaxed the atoms to 0.005 eV/Å without strain, and to 0.01 at each strain of the series. r²SCAN and RPBE each moved the atoms again, without strain. Each method has its own lattice and elastic constants, and its cutoff's middle is 390 eV in PBEsol, 450 eV in r²SCAN and 390 eV in RPBE. Each relaxed cell was searched for lower electronic states of that symmetry. A strained one starts from the unstrained structure and magnetic order, so another form may come lower under strain. Dipoles come from the stress less the perfect supercell's, averaged over the defect's own symmetry.", "known_error": "On about 4×4×4 k-points the main method (PBEsol, or RPBE in Fe, Co and Ni) missed 63 measured volumes of solutes and vacancies in elemental metals by just over 25% of their mean size on average, with every clear sign right, which narrowly fails a mark that was set beforehand. It was worst in iron and for both vacancies that were checked, whose contractions came out about twice the measured ones. No compound was checked. The series' departures from straight lines depend on the k-mesh, and are unsure.", "definitions": "Strain and stress are positive in tension. The conventional cell's a lies along x and its b in the plane of x and y, and tensors are listed as xx, yy, zz, yz, xz and xy. The elastic dipole is minus the formation energy's slope in the strain, with the atoms' chemical potentials fixed. The relaxation volume is that energy's slope in the pressure, where 1 Å³ is 6.24 meV/GPa. It's the crystal's change of volume at a fixed number of sites. An atom's listed neighbours are only its nearest, and may leave out bonds that are over about a tenth longer. Under biaxial strain the crystal is a film on the named plane with a free face, and under uniaxial stress a bar along the named direction with free sides, both by linear elasticity.", "notes": [], "host_crystal": {"space_group": "Pm-3m", "a_b_c_Å": {"PBEsol": [2.976, 2.976, 2.976], "r²SCAN": [2.983, 2.983, 2.983], "RPBE": [3.021, 3.021, 3.021]}, "volume_per_atom_Å3": {"PBEsol": 13.18, "r²SCAN": 13.27, "RPBE": 13.79}, "bulk_modulus_GPa": {"PBEsol": 219, "r²SCAN": 221, "RPBE": 194}, "elastic_constants_in_PBEsol_GPa": {"C11": 337, "C12": 160, "C44": 136}}, "structure_in_PBEsol": {"point_group_within_0.04_Å": "m-3m", "in_words": "One Zn has 8 Al at 2.68 Å and 6 Ru at 2.92 Å, and lies on a site of Ru, which in the perfect crystal has 8 neighbours at a mean 2.58 Å.", "nearest_atoms_Å": ["Zn 0.00 0.00 0.00", "Al 1.54 1.54 1.54", "Al -1.54 1.54 1.54", "Al 1.54 1.54 -1.54", "Al -1.54 1.54 -1.54", "Al -1.54 -1.54 1.54", "Al 1.54 -1.54 1.54", "Al -1.54 -1.54 -1.54", "Al 1.54 -1.54 -1.54", "Ru 0.00 0.00 2.92", "Ru 2.92 0.00 0.00", "Ru -2.92 0.00 0.00", "Ru 0.00 0.00 -2.92", "Ru 0.00 2.92 0.00", "Ru 0.00 -2.92 0.00"]}, "Bader_charges_and_volumes_in_PBEsol": "Zn -0.42 e and 14.8 Å³; the perfect host's Al +1.95 e and 5.3 Å³; the perfect host's Ru -1.95 e and 21.1 Å³", "elastic_dipole_eV": {"PBEsol": [2.3, 2.3, 2.3, 0.0, 0.0, 0.0], "r²SCAN": [2.3, 2.3, 2.3, 0.0, 0.0, 0.0], "RPBE": [2.7, 2.7, 2.7, 0.0, 0.0, 0.0]}, "relaxation_volume_Å3": {"PBEsol": 1.6, "r²SCAN": 1.7, "RPBE": 2.2}, "slopes_of_the_formation_energy": {"meV_per_%_of_biaxial_strain": {"(0 0 1)": {"PBEsol": -24, "r²SCAN": -25, "RPBE": -28}}, "meV_per_%_of_strain_under_uniaxial_stress": {"[1 0 0]": {"PBEsol": -8, "r²SCAN": -9, "RPBE": -10}}}, "agreement_of_the_methods": "Each of the defect's volumes and slopes has 3 methods. Of the 3 that aren't close to zero, they agree on every sign, and their range is a median 17% of the largest size.", "series_in_PBEsol": {"hydrostatic_pressure": {"volume_change_%": [-1.5, 0.0, 1.5], "pressure_GPa": [3.41, 0.0, -3.17], "defect": {"change_in_formation_energy_meV": [32, 0, -36], "mean_distance_from_Zn_to_its_8_nearest_Al_Å": [2.659, 2.676, 2.693]}}, "biaxial_strain_on_(0 0 1)": {"strain_%": [-2.0, -1.0, 0.0, 1.0, 2.0], "stress_GPa": [-7.35, -3.56, 0.0, 3.35, 6.53], "volume_change_per_unit_strain": 1.05, "defect": {"change_in_formation_energy_meV": [21, 17, 0, -29, -66], "mean_distance_from_Zn_to_its_8_nearest_Al_Å": [2.65, 2.663, 2.676, 2.688, 2.701]}}, "uniaxial_stress_along_[1 0 0]": {"strain_%": [-1.0, 0.0, 1.0], "stress_GPa": [-2.4, 0.0, 2.28], "volume_change_per_unit_strain": 0.36, "defect": {"change_in_formation_energy_meV": [6, 0, -10], "mean_distance_from_Zn_to_its_8_nearest_Al_Å": [2.672, 2.676, 2.68]}}}, "run_times": ["PBEsol relaxation, in the DFT code (128 atoms): 42 s on 32 vCPUs (Intel Xeon).", "PBEsol relaxation and search for lower states of the perfect supercell, in the DFT code (128 atoms): 69 s on 32 vCPUs (AMD EPYC).", "PBEsol relaxation and search for lower states, in the DFT code (128 atoms): 243 s on 32 vCPUs (AMD EPYC).", "PBEsol relaxations and searches for lower states under strain of the perfect supercell, in the DFT code, 3 runs (128 atoms): 167 to 805 s each on 32 vCPUs (AMD EPYC).", "PBEsol relaxations and searches for lower states under strain, in the DFT code, 3 runs (128 atoms): 481 to 1,945 s each on 32 vCPUs (AMD EPYC, Intel Xeon).", "r²SCAN relaxation and search for lower states of the perfect supercell, in the DFT code (128 atoms): 114 s on 32 vCPUs (AMD EPYC).", "r²SCAN relaxation and search for lower states, in the DFT code (128 atoms): 403 s on 32 vCPUs (AMD EPYC).", "RPBE relaxation and search for lower states of the perfect supercell, in the DFT code (128 atoms): 80 s on 32 vCPUs (AMD EPYC).", "RPBE relaxation and search for lower states, in the DFT code (128 atoms): 645 s on 32 vCPUs (Intel Xeon)."]}